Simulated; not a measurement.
{"formula": "CuN3", "space_group": "I4_1/amd", "property": "the electronic and static permittivities, Born charges and optical vibrations at Γ", "method": {"name": "the dielectric response, starting from the crystal as relaxed in r²SCAN0", "program": "our DFT code", "run_in": "r²SCAN0", "by_quantity": ["birefringence: r²SCAN0, of the electrons alone, at long wavelengths; in size", "refractive index: r²SCAN0, of the electrons alone, at long wavelengths"], "in_general": "Perturbation theory gives the electronic permittivity and, except in most magnets, the Born charges. Where it can't take the ground state's functional, another stands in. Harmonic vibrations give the ions' part. Against measurements, r²SCAN's electronic permittivity was typically 5% off (HSE06's 2%), at worst 31% high or 66% low, and the top frequency 3%. Across 120 crystals, r²SCAN's static permittivity was typically 4% off below 20, and 21% above. Our DFT code gives the electrons' response and force constants. A repeat uses VASP. Our own scripts take slopes where runs give only forces or Berry phases, impose symmetry and sum rules, find the modes, and apply Gonze and Lee's formulas.", "caveats": ["Our DFT code calculated the response to a field and the vibrations at Γ by perturbation theory in r²SCAN0, for the relaxed crystal. The force constants come from a coarser k-mesh than usual, and are corrected by the change that r²SCAN shows between the two. The field's k-mesh was a little too coarse. So the response is corrected by two thirds of the change that r²SCAN shows from that mesh to a converged one, since HSE06's electronic permittivity changed by about that share in our tests."]}, "caution": "Some of these results are doubtful; see the notes after them.", "structure": {"origin_choice": 2, "cell": {"a": 8.635, "c": 5.843}, "sites": [["Cu", "8c", 0, 0, 0], ["N", "8d", 0, 0, 0.5], ["N", "16h", 0, 0.0425, 0.6875]], "relaxed_in": "r²SCAN0", "starting_structure": "a measured one from the Crystallography Open Database"}, "values": {"electronic_permittivity": 3.8, "static_permittivity": null, "refractive_index": 1.949, "birefringence": 0.775, "lowest_optical_vibration_at_Γ_in_cm⁻¹": -68, "highest_vibration_at_Γ_without_the_longitudinal_shift_in_cm⁻¹": 2293, "highest_vibration_at_Γ_with_the_longitudinal_shift_in_cm⁻¹": 2404}, "notes_on_the_results": {"notes": ["Our DFT code calculated the response to a field and the vibrations at Γ by perturbation theory in r²SCAN0, for the relaxed crystal. The force constants come from a coarser k-mesh than usual, and are corrected by the change that r²SCAN shows between the two. The field's k-mesh was a little too coarse. So the response is corrected by two thirds of the change that r²SCAN shows from that mesh to a converged one, since HSE06's electronic permittivity changed by about that share in our tests. Uncorrected, its mean is 3.71.", "Electronic permittivity ε∞, with the ions held: 2.74 in the plane of a and b and 5.91 along c, with a mean of 3.80. Well below the gap and above the vibrations, the mean gives a refractive index of 1.949, and the birefringence is 0.775, with the higher index for a field along c.", "Born charges in e, as means over directions: Cu +1.01 (principal values +0.51, +1.05 and +1.48), N1 +1.89 (principal values −0.07, 0.00 and +5.74), N2 −1.45 (principal values −3.44, −0.54 and −0.38).", "The static permittivity is too unsure to count as a result. A vibration at Γ is imaginary, at 68i cm⁻¹, so in r²SCAN0 the crystal would distort, unless zero-point motion or heat holds it. The ions' response holds only at a minimum. Moving the atoms along the vibration at 68i cm⁻¹ would lower the space group to I-42d. From the electrons and the real vibrations alone, the static permittivity would be 3.73 in the plane of a and b and 10.8 along c, with a mean of 6.07.", "Optical vibrations at Γ, without the longitudinal shift, run from 68i to 2293 cm⁻¹, and number 45. Other imaginary ones lie at 50i and 41i cm⁻¹. The lowest one's kinetic energy is 93% N, and the highest one's 100% N. With the field that a long polar wave brings, the highest frequency in any direction is 2404 cm⁻¹.", "By site, the lowest vibration's kinetic energy is 67% N2 and 25% N1."], "on_the_method": {"caveats": ["The static permittivity is too unsure to count as a result. A vibration at Γ is imaginary, at 68i cm⁻¹, so in r²SCAN0 the crystal would distort, unless zero-point motion or heat holds it.", "Other imaginary ones lie at 50i and 41i cm⁻¹."]}}, "run_times": {"this_calculation": ["Our DFT code, r²SCAN0 DFPT Γ-point phonons with their ground state (16 atoms, 3×3×3 k-mesh): 9.2 min on 16 vCPUs (AMD EPYC).", "Our DFT code, r²SCAN DFPT Γ-point phonons with their ground state, 2 runs (16 atoms): 63 s (3×3×3 k-mesh) and 2.8 min (96 k-points) on 16 vCPUs (AMD EPYC).", "Our DFT code, r²SCAN0 single point (16 atoms, 3×3×3 k-mesh): 21 s on 16 vCPUs (AMD EPYC).", "Our DFT code, r²SCAN0 DFPT permittivity and Born charges with their ground state (16 atoms, 3×3×3 k-mesh): 6.5 min on 16 vCPUs (AMD EPYC).", "Our DFT code, r²SCAN DFPT permittivity and Born charges with their ground state (16 atoms, 3×3×3 k-mesh): 52 s on 4 vCPUs (AMD EPYC).", "Our DFT code, r²SCAN DFPT permittivity and Born charges with their ground state (16 atoms, 96 k-points, 8×8×8 k-mesh for the field's response in a reduced basis): 3.0 min on 16 vCPUs (AMD EPYC).", "Together these used 6.2 vCPU-hours."]}}